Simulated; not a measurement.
{"formula": "Pb0.244Ca0.756Se", "space_group": "Fm-3m", "property": "random alloy", "of": {"alloy": "Pb1-xCaxSe", "x": 0.756}, "method": {"name": "r²SCAN+rVV10 on a special quasirandom cell of 90 atoms, at 0 K and without the entropy of mixing; the gap is HSE06's without spin–orbit coupling, self-consistent on one k-point, plus what a dense mesh adds in the end members, and with degenerate band edges averaged", "program": "The DFT code, and icet 4.0 for the arrangement", "known_error": "In our tests on seven alloys with a gap and no moments, whose interaction parameters were between 0 and 0.25 eV, those lay 0.03 eV from measured or fitted values on average, usually above."}, "notes": ["The distances are means over each shared site's 6 nearest atoms.", "The formation energy is relative to fcc Ca, fcc Pb and trigonal Se.", "Our list of phases has no other structure of this formula, so none was compared."], "values": {"band_gap_eV": null, "end_members_gaps_in_this_structure_eV": {"PbSe": 0.72, "CaSe": 2.96}, "mixing_energy_meV_per_atom": 14.3, "interaction_parameter_eV_per_shared_site": 0.155, "formation_energy_eV_per_atom": -1.915, "density_g_per_cm3": 4.98, "volume_Å3_per_atom": 26.68, "volume_above_vegards_law_percent": 0.6, "mean_nearest_neighbour_distances_Å": {"Pb–Se": 3.05, "Ca–Se": 2.97}}, "structure": {"cell": {"a": 5.976}, "sites": [[{"Pb": 0.244, "Ca": 0.756}, "4a", 0, 0, 0], ["Se", "4b", 0.5, 0.5, 0.5]], "relaxed_in": "r²SCAN+rVV10", "starting_structure": "one between the relaxed PbSe and CaSe, both begun in the structure of PbSe, which is a measured one from the Crystallography Open Database"}, "ground_state": {"method": "r²SCAN+rVV10", "program": "dft", "energy_above_hull_meV_per_atom": 14}, "notes_on_the_results": {"notes": ["Its gap in HSE06 has no value. Taken as they stand, this cell's levels give 3.04 eV, but that is 0.6 eV above the line between the end members' gaps, and so small a cell probably lacks the clusters that would narrow it.", "The structure is the supercell's average, in PbSe's symmetry, and the atoms lie up to 0.16 Å from its sites. A learned potential took the relaxation's first steps, and DFT finished it."]}, "run_times": {"this_property": ["r²SCAN+rVV10 single point, 8 runs (2 atoms): from 3 s (6×6×6 k-mesh, spin-polarised) to 9 s (360 k-points) on 4 vCPUs (AMD EPYC), summing to 43 s.", "r²SCAN+rVV10 relaxation, 4 runs (2 atoms): from 5 s (5×5×5 k-mesh, 2 steps) to 10 s (7×7×7 k-mesh, 4 steps) on 4 vCPUs (AMD EPYC), summing to 27 s.", "r²SCAN+rVV10 relaxation (90 atoms, 2×2×2 k-mesh, 4 steps): 2.2 min on 16 vCPUs (AMD EPYC).", "r²SCAN+rVV10 single point with band energies, 6 runs (2 atoms): from 3 s (7×7×7 k-mesh, bands at 73 k-points) to 6 s (45 k-points, bands at 3 k-points) on 4 vCPUs, summing to 26 s.", "r²SCAN+rVV10 single point with band energies (90 atoms, 1 k-point, bands at 4 k-points): 80 s on 16 vCPUs (Intel Xeon).", "r²SCAN+rVV10+SOC single point with band energies, 3 runs (2 atoms): from 4 s (6×6×6 k-mesh, bands at 6 k-points) to 8 s (45 k-points, bands at 3 k-points) on 4 vCPUs (AMD EPYC), summing to 19 s.", "The learned potential PET-MAD, first guess at the structure, which DFT may not use (2 atoms): 11 s on 4 vCPUs (AMD EPYC).", "The learned potential PET-MAD, relaxations of the shaken end members, with the choice of their supercell (90 atoms): 35 s on 4 vCPUs (AMD EPYC).", "HSE06 single point with band energies, 4 runs (2 atoms, bands at 3 k-points): from 9 s (6×6×6 k-mesh) to 11 s (45 k-points) on 16 vCPUs (AMD EPYC), summing to 40 s.", "icet and the learned potential PET-MAD, search for a special quasirandom structure, and its relaxation to start DFT from (90 atoms): 38 s on 4 vCPUs (AMD EPYC).", "HSE06 single point with unfolded bands (90 atoms, 1 k-point, bands at 2 k-points): 25 min on 32 vCPUs (AMD EPYC).", "Together these used 15 vCPU-hours.", "Of these, the runs added for a random alloy's supercell (methods run: r²SCAN+rVV10, a learned potential, HSE06, r²SCAN+rVV10+SOC) used 15 vCPU-hours.", "A calculation may also rest on runs that weren't added for it.", "Its runs, timed or not, include those on its pure end members."]}}